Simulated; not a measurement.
{"formula": "Ti3Cu2In2", "space_group": "Cmmm", "property": "Bader charges", "method": {"name": "r²SCAN, with Bader's analysis of the density", "program": "our DFT code", "known_error": "In our tests on over 100 crystals, our DFT code's and VASP's mean charges of an element differed by 0.01 e in the median, and by about 0.3 e at most, in perchlorates, where our DFT code's match a calculation with all the electrons."}, "notes": ["Sites are numbered by element in the order of the structure's list, and are given only where an element's atoms differ by 0.05 e or more.", "A Bader charge is not an oxidation state: in a salt it's usually smaller, and in an alloy it also counts how the atoms share the space.", "Our own script averages the atoms' charges, and gives any maximum of the density on a bond between two like atoms of a non-metal or metalloid to those atoms.", "Electrons between the atoms, as in an electride, count as an atom's unless the density has a maximum there.", "The remaining notes are on the crystal's structure and ground state.", "r²SCAN can give a metal moments that are too large, or that the real one lacks, and can choose the wrong order."], "values": {"mean_charges_e": {"Ti": 1.09, "Cu": -0.79, "In": -0.85}, "charges_of_unlike_sites_e": {"Ti1": 0.91, "Ti2": 1.18}, "mean_basin_volumes_Å3": {"Ti": 12.6, "Cu": 16.0, "In": 23.8}}, "structure": {"cell": {"a": 4.241, "b": 18.98, "c": 2.915}, "sites": [["Ti", "2a", 0, 0, 0], ["Ti", "4i", 0, 0.1637, 0], ["Cu", "4j", 0, 0.2812, 0.5], ["In", "4j", 0, 0.4192, 0.5]], "relaxed_in": "r²SCAN", "starting_structure": "a calculated one from the Alexandria database"}, "ground_state": {"method": "r²SCAN", "program": "our DFT code", "energy_above_hull_meV_per_atom": 52, "magnetic_order": "antiferromagnetic"}, "run_times": {"this_property": ["Our DFT code, r²SCAN single point with Bader charges (14 atoms, 360 k-points, spin-polarised): 59 s on 16 vCPUs (AMD EPYC)."]}}